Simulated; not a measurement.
{"formula": "Ru2AlP", "space_group": "P4/mmm", "property": "Mössbauer parameters", "of": {"nucleus": "99Ru"}, "method": {"name": "r²SCAN", "program": "dft", "known_error": "In our tests its isomer shifts missed 11 measured ones by 0.06 mm/s on average, of a range of 1.9."}, "notes": ["The parameters are for atoms at rest. Velocities are for the γ ray of 89.4 keV. The coupling is eQVzz, for the excited level's tabulated quadrupole moment Q of +231 mb (Stone, IAEA, INDC(NDS)-0833, 2021).", "The isomer shift is against Ru metal, from the density at the nucleus by a straight line that is fitted to the measured shifts of 11 sites. Four of those are complex ions, which we calculated in salts of our own choice. We haven't compared this nucleus's calculated couplings with measured ones."], "caution": "The crystal's structure or ground state is in some doubt; see the notes after the results.", "values": {"sites": {"Ru": {"isomer_shift_mm_per_s": -0.5, "quadrupole_coupling_mm_per_s": 0.04, "Vzz_1e21_V_per_m2": 0.58, "asymmetry": 0, "Vzz_axis": "along c (towards a neighbouring Ru)"}}}, "structure": {"cell": {"a": 2.924, "c": 5.952}, "sites": [["Ru", "2g", 0, 0, 0.2654], ["Al", "1c", 0.5, 0.5, 0], ["P", "1d", 0.5, 0.5, 0.5]], "relaxed_in": "r²SCAN", "starting_structure": "a calculated one from the Alexandria database"}, "ground_state": {"method": "r²SCAN", "program": "dft", "energy_above_hull_meV_per_atom": 87, "magnetic_order": "none"}, "notes_on_the_results": {"notes": ["By Löwdin's projections, Ru's d orbitals hold 7.55 electrons, and dxy + dx²−y² − (dxz + dyz)/2 − dz² is −0.01, with z along the axis of Vzz. These counts move charge from anions to cations, so they compare only between sites with like neighbours, and to about 0.03 electron. A positive imbalance makes Vzz more positive, but uneven p orbitals, which aren't counted, often outweigh it.", "The remaining notes are on the crystal's structure and ground state.", "Another structure of this formula, one built by analogy with a form of MgRu₂P, in space group Cmcm, lies 71 meV per atom below the crystal."]}, "run_times": {"this_property": ["r²SCAN single point with electric field gradients (4 atoms, 18,772 k-points): 11 s on 16 vCPUs (Intel Xeon).", "r²SCAN single point with electric field gradients (4 atoms, 7,744 k-points): 20 s on 4 vCPUs (Intel Xeon).", "r²SCAN single point (4 atoms, 4,046 k-points): 10 s on 4 vCPUs (Intel Xeon).", "Together these used 4.9 vCPU-minutes."]}}